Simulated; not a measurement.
{"formula": "Ru2Sn13", "space_group": "P-1", "property": "Mössbauer parameters", "of": {"nucleus": "119Sn"}, "method": {"name": "r²SCAN", "program": "dft", "known_error": "In our tests its isomer shifts missed 27 measured ones by 0.12 mm/s on average, and its splittings were typically a quarter off, and too large for tin(II)."}, "notes": ["The parameters are for atoms at rest. Velocities are for the γ ray of 23.87 keV. The splitting has the sign of eQVzz, for the excited level's tabulated quadrupole moment Q of −132 mb (Stone, IAEA, INDC(NDS)-0833, 2021). A site's number counts its element's sites in the structure's order.", "The isomer shift is against CaSnO₃ or SnO₂, from the density at the nucleus by a straight line that is fitted to the measured shifts of 27 sites. How well it ranks similar crystals hasn't been tested.", "Spin–orbit coupling is left out, which can move the gradients at and beside Sn. In our tests it moved some heavy elements' by next to nothing, and Bi's in Bi₂Se₃ by over half.", "Where the asymmetry is near 1, the signs and Vzz's axis say little.", "The remaining notes are on the crystal's structure and ground state.", "r²SCAN puts grey tin, the reference for Sn, about 0.1 eV per atom too far below white tin, the metal (against the real difference in Mehl et al., arXiv:2010.07168). So a metal's formation energy can be about 0.1 eV too high for each Sn atom, as our fit to measured intermetallics also finds, with a wide scatter. That changes its energy above the hull only where elemental Sn is a competing phase."], "values": {"sites": {"Sn1": {"isomer_shift_mm_per_s": 2.27, "quadrupole_splitting_mm_per_s": 3.23, "Vzz_1e21_V_per_m2": -37.1, "asymmetry": 0.56, "Vzz_axis": "towards a neighbouring Ru"}, "Sn2": {"isomer_shift_mm_per_s": 2.4, "quadrupole_splitting_mm_per_s": -1.64, "Vzz_1e21_V_per_m2": 18.4, "asymmetry": 0.66, "Vzz_axis": "at 89° to its shortest bond (to Ru)"}, "Sn3": {"isomer_shift_mm_per_s": 2.57, "quadrupole_splitting_mm_per_s": 1.54, "Vzz_1e21_V_per_m2": -16.9, "asymmetry": 0.8, "Vzz_axis": "towards a neighbouring Ru"}, "Sn4": {"isomer_shift_mm_per_s": 2.46, "quadrupole_splitting_mm_per_s": -0.88, "Vzz_1e21_V_per_m2": 10.2, "asymmetry": 0.48, "Vzz_axis": "at 89° to its shortest bond (to Ru)"}, "Sn5": {"isomer_shift_mm_per_s": 2.64, "quadrupole_splitting_mm_per_s": 0.6, "Vzz_1e21_V_per_m2": -6.63, "asymmetry": 0.75, "Vzz_axis": "towards a neighbouring Sn"}, "Sn6": {"isomer_shift_mm_per_s": 2.34, "quadrupole_splitting_mm_per_s": 1.27, "Vzz_1e21_V_per_m2": -13.7, "asymmetry": 0.85, "Vzz_axis": "towards a neighbouring Sn"}, "Sn7": {"isomer_shift_mm_per_s": 2.39, "quadrupole_splitting_mm_per_s": 1.49, "Vzz_1e21_V_per_m2": -17.1, "asymmetry": 0.54, "Vzz_axis": "towards a neighbouring Ru"}}, "mean_isomer_shift_mm_per_s": 2.45}, "structure": {"cell": {"a": 6.983, "b": 7.346, "c": 8.044, "alpha": 74.4, "beta": 76.42, "gamma": 79.95}, "sites": [["Ru", "2i", 0.1858, 0.0718, 0.6732], ["Sn", "1a", 0, 0, 0], ["Sn", "2i", 0.0742, 0.17, 0.3478], ["Sn", "2i", 0.2117, 0.436, 0.6872], ["Sn", "2i", 0.1934, 0.7158, 0.2936], ["Sn", "2i", 0.2789, 0.4616, 0.0418], ["Sn", "2i", 0.4412, 0.8004, 0.516], ["Sn", "2i", 0.4512, 0.9006, 0.8839]], "relaxed_in": "r²SCAN", "starting_structure": "a calculated one from the Alexandria database"}, "ground_state": {"method": "r²SCAN", "program": "dft", "energy_above_hull_meV_per_atom": 166, "magnetic_order": "none"}, "notes_on_the_results": {"notes": ["By Löwdin's projections, Sn1's valence shell holds 1.46 s and 2.35 p electrons, of which the p orbital along the axis of Vzz holds 0.97 electrons, and the two across it 0.69 each on average; Sn2's valence shell holds 1.54 s and 2.38 p electrons, of which the p orbital along the axis of Vzz holds 0.68 electrons, and the two across it 0.85 each on average; Sn7's valence shell holds 1.51 s and 2.45 p electrons, of which the p orbital along the axis of Vzz holds 0.91 electrons, and the two across it 0.77 each on average. These counts move charge from anions to cations, so they compare only between sites with like neighbours, and to about 0.03 electron. In our tests such counts followed large changes of a gradient, but not always those of about 10%. In a few test crystals an s electron was worth about +3.6 mm/s of shift, and a p electron −0.4."]}, "run_times": {"this_property": ["r²SCAN single point with electric field gradients, 2 runs (15 atoms): 53 s (245 k-points) and 75 s (540 k-points) on 16 vCPUs (Intel Xeon).", "r²SCAN single point (15 atoms, 245 k-points): 64 s on 16 vCPUs (Intel Xeon).", "Together these used 51 vCPU-minutes."]}}